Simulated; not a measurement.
{"formula": "Zr3Pd3Bi4", "space_group": "I-43d", "property": "Bader charges", "method": {"name": "r²SCAN, with Bader's analysis of the density", "program": "our DFT code", "known_error": "In our tests on over 100 crystals, our DFT code's and VASP's mean charges of an element differed by 0.01 e in the median, and by about 0.3 e at most, in perchlorates, where our DFT code's match a calculation with all the electrons."}, "notes": ["A Bader charge is not an oxidation state: in a salt it's usually smaller, and in an alloy it also counts how the atoms share the space.", "Our own script averages the atoms' charges, and gives any maximum of the density on a bond between two like atoms of a non-metal or metalloid to those atoms.", "The values leave out spin–orbit coupling.", "The remaining notes are on the crystal's structure and ground state.", "With spin–orbit coupling a gap in r²SCAN is usually too narrow, so it needn't be nearer the real one than the gap without."], "caution": "The crystal's structure or ground state is in some doubt; see the notes after the results.", "values": {"mean_charges_e": {"Zr": 1.59, "Pd": -1.1, "Bi": -0.37}, "mean_basin_volumes_Å3": {"Zr": 16.4, "Pd": 21.4, "Bi": 27.3}}, "structure": {"cell": {"a": 9.62}, "sites": [["Zr", "12a", 0.375, 0, 0.25], ["Pd", "12b", 0.875, 0, 0.25], ["Bi", "16c", 0.0921, 0.0921, 0.0921]], "relaxed_in": "r²SCAN", "starting_structure": "a calculated one from the Alexandria database"}, "ground_state": {"method": "r²SCAN", "program": "our DFT code", "energy_above_hull_meV_per_atom": 85, "magnetic_order": "none"}, "notes_on_the_results": {"notes": ["The remaining notes are on the crystal's structure and ground state.", "The ground state's band edges weren't searched for again with spin–orbit coupling, so its gap with that may be too wide.", "Spin–orbit coupling narrows the gap in r²SCAN little, if at all. In our tests on such compounds of Pb, Bi or Po, that gap was typically 20 to 30% narrower than HSE06's, which may itself be too wide."]}, "run_times": {"this_property": ["Our DFT code, r²SCAN single point with Bader charges (20 atoms, 5×5×5 k-mesh): 59 s on 4 vCPUs (Intel Xeon)."]}}